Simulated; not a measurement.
{"material": "amorphous Sm₀.₆Ga₀.₄O₁.₅ on 4H-SiC", "family": "amorphous insulators on GaN and silicon carbide", "design": {"channel": "4H-SiC", "host": "Sm", "guest": "Ga", "share": 0.4, "nitrogen": 0}, "what": "one periodic stack of amorphous Sm₀.₆Ga₀.₄O₁.₅ and 4H-SiC(0001), with two interfaces", "formula": "Ga16Sm24C120H24O72Si120", "method": "Quenched from the melt with the learned potential PET-MAD, and partly relaxed in r²SCAN (our DFT code) with the channel's inner planes held. The barriers use this stack's line-up, HSE06 edges for the channel, and dielectric-dependent PBE0 edges for the vibrating glass. The channel is two mirrored halves, whose backs are capped with hydrogen and face each other across a gap.", "check_against_measurements": {"summary": "Barriers for holes were compared with 18 photoemission values from three groups, mostly of simple oxides on GaN. A change of insulator within one group's values was 0.63 eV off, against 1.03 eV for predicting no change, but among the metal oxides alone it was hardly better than predicting no change. Barriers for electrons failed the same check (1.6 eV off, no better than no change), and oxynitrides, the interface's own dipole and the other properties are unchecked.", "properties": {"barrier for holes": {"bar": "missed, with an error in a change of 0.63 eV, where 0.5 was allowed and predicting no change gives 1.03", "least_change_taken_as_resolved": "0.65 eV"}}, "failed": {"barrier for electrons": "an error in a change of 1.63 eV, against a bar of 0.50 and 1.60 for predicting no change"}}, "known_limit": "Against 12 measured cases on GaN and SiC, ten of this method's conduction edges were within about 0.8 eV, as often high as low. MgO's was about 3 eV too low, and that of an oxide of Al and Ti 1.5 eV too high. So a change in the barrier for electrons between insulators was no better than predicting none. Where our DFT code holds a lanthanide's 4f shell in the core, it uses pslibrary's PAW files with an added f projector. That projector was set by agreement with VASP, so a repeat in VASP isn't wholly independent.", "caveats": ["The learned potential treated Sm as Y. DFT has Sm with its 4f shell in the core, so the edges leave out any 4f levels.", "By our own rule, a cell is partly crystallised if its cations' strongest Bragg peak is over half a perfect crystal's. Glassy ones have 0.15 to 0.4 of it, and some lie between.", "The hybrid's gaps of these glasses can miss those of real films by about 2 eV either way. Silica's is 9.9 eV against a measured 8.9 (Afanas'ev and Stesmans, 2000), and MgO's barriers on GaN are 2.3 eV for holes and 0.1 for electrons, against a measured 1.2 and 2.8 (Supardan and colleagues, 2019)."], "quench_ps": 13.8, "partly_crystallised": false, "strongest_bragg_peak_of_the_cations": 0.2, "barriers_ev": {"electrons": 0.068, "holes": 2.1}, "r2scan_gap_at_one_k_point_ev": 2.772, "largest_force_left_ev_angstrom": 0.517, "structure_from_learned_potential": {"lattice_angstrom": [[9.228, 5.328, 0.0], [-9.228, 5.328, 0.0], [0.0, 0.0, 44.679]], "sites_fractional": [["Si", 0.9993, 0.5013, 0.6116], ["Si", 0.1649, 0.8362, 0.6126], ["Si", 0.9961, 0.9964, 0.6135], ["Si", 0.1665, 0.3379, 0.6132], ["Si", 0.3339, 0.6686, 0.614], ["Si", 0.3359, 0.1708, 0.6153], ["Si", 0.501, 0.4997, 0.6142], ["Si", 0.665, 0.8382, 0.6125], ["Si", 0.498, 0.0014, 0.6135], ["Si", 0.6674, 0.3365, 0.6133], ["Si", 0.835, 0.6721, 0.6121], ["Si", 0.8365, 0.1715, 0.6127], ["C", 0.1668, 0.6678, 0.5994], ["C", 0.3336, 0.0041, 0.5998], ["C", 0.1657, 0.1678, 0.6011], ["C", 0.3345, 0.5017, 0.5998], ["C", 0.4977, 0.835, 0.5988], ["C", 0.5006, 0.3343, 0.5995], ["C", 0.6661, 0.6698, 0.5998], ["C", 0.8336, 0.0028, 0.5991], ["C", 0.6672, 0.1691, 0.5997], ["C", 0.8332, 0.503, 0.599], ["C", 0.9989, 0.8354, 0.598], ["C", 0.0011, 0.3363, 0.5986], ["Si", 0.167, 0.6668, 0.557], ["Si", 0.3337, 0.0012, 0.5574], ["Si", 0.1667, 0.1667, 0.5577], ["Si", 0.3337, 0.5003, 0.5573], ["Si", 0.4993, 0.8335, 0.5569], ["Si", 0.4998, 0.333, 0.5572], ["Si", 0.6662, 0.6671, 0.5572], ["Si", 0.8333, 0.0003, 0.5569], ["Si", 0.6664, 0.1669, 0.5572], ["Si", 0.8332, 0.5005, 0.5567], ["Si", 0.9997, 0.8338, 0.5564], ["Si", 0.0003, 0.3337, 0.5565], ["C", 0.1667, 0.5, 0.543], ["C", 0.3333, 0.8333, 0.543], ["C", 0.1667, 1.0, 0.543], ["C", 0.3333, 0.3333, 0.543], ["C", 0.5, 0.6667, 0.543], ["C", 0.5, 0.1667, 0.543], ["C", 0.6667, 0.5, 0.543], ["C", 0.8333, 0.8333, 0.543], ["C", 0.6667, 1.0, 0.543], ["C", 0.8333, 0.3333, 0.543], ["C", 0.0, 0.6667, 0.543], ["C", 0.0, 0.1667, 0.543], ["Si", 0.1667, 0.5, 0.5006], ["Si", 0.3333, 0.8333, 0.5006], ["Si", 0.1667, 1.0, 0.5006], ["Si", 0.3333, 0.3333, 0.5006], ["Si", 0.5, 0.6667, 0.5006], ["Si", 0.5, 0.1667, 0.5006], ["Si", 0.6667, 0.5, 0.5006], ["Si", 0.8333, 0.8333, 0.5006], ["Si", 0.6667, 1.0, 0.5006], ["Si", 0.8333, 0.3333, 0.5006], ["Si", 0.0, 0.6667, 0.5006], ["Si", 0.0, 0.1667, 0.5006], ["C", 0.1667, 0.6667, 0.4865], ["C", 0.3333, 0.0, 0.4865], ["C", 0.1667, 0.1667, 0.4865], ["C", 0.3333, 0.5, 0.4865], ["C", 0.5, 0.8333, 0.4865], ["C", 0.5, 0.3333, 0.4865], ["C", 0.6667, 0.6667, 0.4865], ["C", 0.8333, 0.0, 0.4865], ["C", 0.6667, 0.1667, 0.4865], ["C", 0.8333, 0.5, 0.4865], ["C", 0.0, 0.8333, 0.4865], ["C", 0.0, 0.3333, 0.4865], ["Si", 0.1667, 0.6667, 0.4443], ["Si", 0.3333, 0.0, 0.4443], ["Si", 0.1667, 0.1667, 0.4443], ["Si", 0.3333, 0.5, 0.4443], ["Si", 0.5, 0.8333, 0.4443], ["Si", 0.5, 0.3333, 0.4443], ["Si", 0.6667, 0.6667, 0.4443], ["Si", 0.8333, 0.0, 0.4443], ["Si", 0.6667, 0.1667, 0.4443], ["Si", 0.8333, 0.5, 0.4443], ["Si", 0.0, 0.8333, 0.4443], ["Si", 0.0, 0.3333, 0.4443], ["C", 1.0, 0.5, 0.4303], ["C", 0.1667, 0.8333, 0.4303], ["C", 0.0, 0.0, 0.4303], ["C", 0.1667, 0.3333, 0.4303], ["C", 0.3333, 0.6667, 0.4303], ["C", 0.3333, 0.1667, 0.4303], ["C", 0.5, 0.5, 0.4303], ["C", 0.6667, 0.8333, 0.4303], ["C", 0.5, 1.0, 0.4303], ["C", 0.6667, 0.3333, 0.4303], ["C", 0.8333, 0.6667, 0.4303], ["C", 0.8333, 0.1667, 0.4303], ["Si", 1.0, 0.5, 0.3879], ["Si", 0.1667, 0.8333, 0.3879], ["Si", 0.0, 0.0, 0.3879], ["Si", 0.1667, 0.3333, 0.3879], ["Si", 0.3333, 0.6667, 0.3879], ["Si", 0.3333, 0.1667, 0.3879], ["Si", 0.5, 0.5, 0.3879], ["Si", 0.6667, 0.8333, 0.3879], ["Si", 0.5, 1.0, 0.3879], ["Si", 0.6667, 0.3333, 0.3879], ["Si", 0.8333, 0.6667, 0.3879], ["Si", 0.8333, 0.1667, 0.3879], ["C", 0.1667, 0.6667, 0.3738], ["C", 0.3333, 0.0, 0.3738], ["C", 0.1667, 0.1667, 0.3738], ["C", 0.3333, 0.5, 0.3738], ["C", 0.5, 0.8333, 0.3738], ["C", 0.5, 0.3333, 0.3738], ["C", 0.6667, 0.6667, 0.3738], ["C", 0.8333, 0.0, 0.3738], ["C", 0.6667, 0.1667, 0.3738], ["C", 0.8333, 0.5, 0.3738], ["C", 0.0, 0.8333, 0.3738], ["C", 0.0, 0.3333, 0.3738], ["H", 0.1667, 0.6667, 0.3499], ["H", 0.3333, 0.0, 0.3499], ["H", 0.1667, 0.1667, 0.3499], ["H", 0.3333, 0.5, 0.3499], ["H", 0.5, 0.8333, 0.3499], ["H", 0.5, 0.3333, 0.3499], ["H", 0.6667, 0.6667, 0.3499], ["H", 0.8333, 0.0, 0.3499], ["H", 0.6667, 0.1667, 0.3499], ["H", 0.8333, 0.5, 0.3499], ["H", 0.0, 0.8333, 0.3499], ["H", 0.0, 0.3333, 0.3499], ["Si", 0.0051, 0.5027, 0.9977], ["Si", 0.17, 0.8307, 0.9982], ["Si", 0.0043, 0.9985, 0.9995], ["Si", 0.1664, 0.3342, 0.9999], ["Si", 0.3384, 0.6677, 0.0013], ["Si", 0.3327, 0.1676, 0.0006], ["Si", 0.4944, 0.4982, 0.0015], ["Si", 0.666, 0.8384, 0.9999], ["Si", 0.499, 0.002, 0.0013], ["Si", 0.6691, 0.3343, 0.9988], ["Si", 0.8331, 0.6667, 0.9979], ["Si", 0.8362, 0.1692, 0.9988], ["C", 0.1687, 0.6665, 0.0136], ["C", 0.3315, 0.0, 0.0138], ["C", 0.1666, 0.1672, 0.0142], ["C", 0.3308, 0.4984, 0.0156], ["C", 0.5024, 0.8375, 0.015], ["C", 0.502, 0.3336, 0.014], ["C", 0.6665, 0.6686, 0.0125], ["C", 0.8364, 0.0018, 0.013], ["C", 0.669, 0.1685, 0.0136], ["C", 0.8359, 0.5017, 0.0122], ["C", 0.0013, 0.8304, 0.0129], ["C", 0.0004, 0.3352, 0.0132], ["Si", 0.1665, 0.6664, 0.056], ["Si", 0.3324, 0.9996, 0.0563], ["Si", 0.1666, 0.1668, 0.0564], ["Si", 0.3323, 0.4992, 0.057], ["Si", 0.5007, 0.8342, 0.0568], ["Si", 0.5006, 0.3332, 0.0563], ["Si", 0.667, 0.6674, 0.0559], ["Si", 0.834, 0.0005, 0.0559], ["Si", 0.6675, 0.1673, 0.0561], ["Si", 0.834, 0.5006, 0.0555], ["Si", 0.0002, 0.8324, 0.0557], ["Si", 0.0, 0.334, 0.0559], ["C", 0.1667, 0.5, 0.0703], ["C", 0.3333, 0.8333, 0.0703], ["C", 0.1667, 1.0, 0.0703], ["C", 0.3333, 0.3333, 0.0703], ["C", 0.5, 0.6667, 0.0703], ["C", 0.5, 0.1667, 0.0703], ["C", 0.6667, 0.5, 0.0703], ["C", 0.8333, 0.8333, 0.0703], ["C", 0.6667, 1.0, 0.0703], ["C", 0.8333, 0.3333, 0.0703], ["C", 0.0, 0.6667, 0.0703], ["C", 0.0, 0.1667, 0.0703], ["Si", 0.1667, 0.5, 0.1127], ["Si", 0.3333, 0.8333, 0.1127], ["Si", 0.1667, 1.0, 0.1127], ["Si", 0.3333, 0.3333, 0.1127], ["Si", 0.5, 0.6667, 0.1127], ["Si", 0.5, 0.1667, 0.1127], ["Si", 0.6667, 0.5, 0.1127], ["Si", 0.8333, 0.8333, 0.1127], ["Si", 0.6667, 1.0, 0.1127], ["Si", 0.8333, 0.3333, 0.1127], ["Si", 0.0, 0.6667, 0.1127], ["Si", 0.0, 0.1667, 0.1127], ["C", 0.1667, 0.6667, 0.1268], ["C", 0.3333, 0.0, 0.1268], ["C", 0.1667, 0.1667, 0.1268], ["C", 0.3333, 0.5, 0.1268], ["C", 0.5, 0.8333, 0.1268], ["C", 0.5, 0.3333, 0.1268], ["C", 0.6667, 0.6667, 0.1268], ["C", 0.8333, 0.0, 0.1268], ["C", 0.6667, 0.1667, 0.1268], ["C", 0.8333, 0.5, 0.1268], ["C", 0.0, 0.8333, 0.1268], ["C", 0.0, 0.3333, 0.1268], ["Si", 0.1667, 0.6667, 0.1691], ["Si", 0.3333, 0.0, 0.1691], ["Si", 0.1667, 0.1667, 0.1691], ["Si", 0.3333, 0.5, 0.1691], ["Si", 0.5, 0.8333, 0.1691], ["Si", 0.5, 0.3333, 0.1691], ["Si", 0.6667, 0.6667, 0.1691], ["Si", 0.8333, 0.0, 0.1691], ["Si", 0.6667, 0.1667, 0.1691], ["Si", 0.8333, 0.5, 0.1691], ["Si", 0.0, 0.8333, 0.1691], ["Si", 0.0, 0.3333, 0.1691], ["C", 1.0, 0.5, 0.183], ["C", 0.1667, 0.8333, 0.183], ["C", 0.0, 0.0, 0.183], ["C", 0.1667, 0.3333, 0.183], ["C", 0.3333, 0.6667, 0.183], ["C", 0.3333, 0.1667, 0.183], ["C", 0.5, 0.5, 0.183], ["C", 0.6667, 0.8333, 0.183], ["C", 0.5, 1.0, 0.183], ["C", 0.6667, 0.3333, 0.183], ["C", 0.8333, 0.6667, 0.183], ["C", 0.8333, 0.1667, 0.183], ["Si", 1.0, 0.5, 0.2254], ["Si", 0.1667, 0.8333, 0.2254], ["Si", 0.0, 0.0, 0.2254], ["Si", 0.1667, 0.3333, 0.2254], ["Si", 0.3333, 0.6667, 0.2254], ["Si", 0.3333, 0.1667, 0.2254], ["Si", 0.5, 0.5, 0.2254], ["Si", 0.6667, 0.8333, 0.2254], ["Si", 0.5, 1.0, 0.2254], ["Si", 0.6667, 0.3333, 0.2254], ["Si", 0.8333, 0.6667, 0.2254], ["Si", 0.8333, 0.1667, 0.2254], ["C", 0.1667, 0.6667, 0.2395], ["C", 0.3333, 0.0, 0.2395], ["C", 0.1667, 0.1667, 0.2395], ["C", 0.3333, 0.5, 0.2395], ["C", 0.5, 0.8333, 0.2395], ["C", 0.5, 0.3333, 0.2395], ["C", 0.6667, 0.6667, 0.2395], ["C", 0.8333, 0.0, 0.2395], ["C", 0.6667, 0.1667, 0.2395], ["C", 0.8333, 0.5, 0.2395], ["C", 0.0, 0.8333, 0.2395], ["C", 0.0, 0.3333, 0.2395], ["H", 0.1667, 0.6667, 0.2635], ["H", 0.3333, 0.0, 0.2635], ["H", 0.1667, 0.1667, 0.2635], ["H", 0.3333, 0.5, 0.2635], ["H", 0.5, 0.8333, 0.2635], ["H", 0.5, 0.3333, 0.2635], ["H", 0.6667, 0.6667, 0.2635], ["H", 0.8333, 0.0, 0.2635], ["H", 0.6667, 0.1667, 0.2635], ["H", 0.8333, 0.5, 0.2635], ["H", 0.0, 0.8333, 0.2635], ["H", 0.0, 0.3333, 0.2635], ["O", 0.5636, 0.229, 0.7289], ["O", 0.1841, 0.2119, 0.9116], ["Ga", 0.2012, 0.3208, 0.7444], ["Ga", 0.4162, 0.2273, 0.7566], ["O", 0.2833, 0.214, 0.7237], ["Ga", 0.2371, 0.0389, 0.8683], ["O", 0.1661, 0.3291, 0.963], ["Sm", 0.4971, 0.9903, 0.7356], ["O", 0.8979, 0.4217, 0.7537], ["O", 0.1418, 0.6275, 0.8241], ["O", 0.9594, 0.2761, 0.8967], ["Sm", 0.6915, 0.6228, 0.7388], ["O", 0.8573, 0.9331, 0.8238], ["O", 0.9846, 0.4875, 0.6493], ["O", 0.4238, 0.1289, 0.8841], ["O", 0.8412, 0.1718, 0.9618], ["O", 0.1568, 0.3415, 0.6505], ["O", 0.001, 0.9934, 0.7099], ["O", 0.6159, 0.6319, 0.8859], ["Sm", 0.0469, 0.4391, 0.792], ["O", 0.2369, 0.4998, 0.7592], ["O", 0.7376, 0.3712, 0.8874], ["O", 0.0135, 0.5041, 0.9605], ["O", 0.5905, 0.3736, 0.7756], ["O", 0.4836, 0.3796, 0.9181], ["Ga", 0.0592, 0.3975, 0.678], ["O", 0.2701, 0.896, 0.8486], ["Ga", 0.7071, 0.2961, 0.7616], ["Ga", 0.317, 0.3247, 0.942], ["Sm", 0.0949, 0.142, 0.8076], ["O", 0.015, 0.9932, 0.963], ["O", 0.0846, 0.9458, 0.7865], ["O", 0.8446, 0.6744, 0.6494], ["Ga", 0.9838, 0.5843, 0.7291], ["O", 0.7909, 0.8983, 0.7648], ["O", 0.0956, 0.5506, 0.7015], ["O", 0.6593, 0.8461, 0.9623], ["Sm", 0.1529, 0.1599, 0.6792], ["Sm", 0.6489, 0.9321, 0.803], ["O", 0.6513, 0.0982, 0.9131], ["O", 0.0316, 0.2914, 0.8314], ["Sm", 0.8683, 0.0817, 0.7345], ["Sm", 0.8323, 0.2764, 0.8549], ["O", 0.6631, 0.8524, 0.6493], ["Ga", 0.1035, 0.7083, 0.8579], ["Ga", 0.5812, 0.9375, 0.9389], ["O", 0.4321, 0.8323, 0.7777], ["O", 0.6569, 0.5281, 0.8332], ["Ga", 0.9115, 0.8294, 0.682], ["Sm", 0.2373, 0.8386, 0.7968], ["Ga", 0.822, 0.5564, 0.8155], ["Sm", 0.9604, 0.1066, 0.9291], ["Sm", 0.8291, 0.8054, 0.8654], ["Sm", 0.5493, 0.3893, 0.8726], ["Sm", 0.1454, 0.9365, 0.7364], ["Sm", 0.2452, 0.7723, 0.683], ["Ga", 0.3991, 0.6742, 0.7535], ["O", 0.0768, 0.6772, 0.8985], ["Sm", 0.5162, 0.6626, 0.6814], ["O", 0.1571, 0.8365, 0.648], ["Ga", 0.6756, 0.0241, 0.6661], ["O", 0.3427, 0.1874, 0.6521], ["O", 0.4933, 0.0065, 0.9645], ["O", 0.0302, 0.2255, 0.7681], ["O", 0.4236, 0.7552, 0.7156], ["O", 0.6586, 0.0825, 0.838], ["O", 0.3343, 0.175, 0.9636], ["O", 0.8282, 0.654, 0.7805], ["O", 0.358, 0.6737, 0.9659], ["O", 0.1736, 0.8215, 0.9614], ["O", 0.6972, 0.1163, 0.7677], ["Ga", 0.8427, 0.5178, 0.6682], ["O", 0.5404, 0.6446, 0.7707], ["O", 0.5053, 0.0019, 0.6502], ["O", 0.2875, 0.5436, 0.8941], ["O", 0.3376, 0.6693, 0.6507], ["O", 0.7766, 0.4944, 0.7061], ["O", 0.6734, 0.3291, 0.9618], ["O", 0.014, 0.7506, 0.7031], ["O", 0.5279, 0.7931, 0.8458], ["O", 0.9448, 0.7102, 0.8406], ["O", 0.475, 0.4915, 0.9654], ["O", 0.84, 0.3976, 0.8142], ["Sm", 0.4784, 0.4756, 0.8029], ["O", 0.4972, 0.4918, 0.7124], ["Sm", 0.5205, 0.327, 0.6885], ["Sm", 0.4961, 0.9616, 0.8715], ["O", 0.4513, 0.8153, 0.9107], ["O", 0.0671, 0.2767, 0.7073], ["O", 0.8267, 0.6681, 0.9603], ["O", 0.2334, 0.1779, 0.8457], ["O", 0.6793, 0.354, 0.6504], ["Sm", 0.8437, 0.346, 0.9288], ["Ga", 0.8872, 0.8407, 0.7907], ["Ga", 0.4518, 0.6337, 0.87], ["O", 0.3194, 0.9662, 0.7078], ["O", 0.842, 0.1757, 0.6496], ["O", 0.8307, 0.867, 0.9134], ["O", 0.1182, 0.7205, 0.7567], ["O", 0.3005, 0.2861, 0.7795], ["O", 0.3861, 0.4643, 0.8471], ["Sm", 0.6372, 0.6528, 0.9346], ["O", 0.506, 0.4962, 0.6504], ["Sm", 0.1745, 0.3314, 0.8725], ["O", 0.3532, 0.0386, 0.7679], ["Sm", 0.4939, 0.1777, 0.9318], ["Sm", 0.2263, 0.6479, 0.9293], ["Sm", 0.0171, 0.8259, 0.9306], ["O", 0.0612, 0.9243, 0.8848], ["O", 0.6886, 0.0431, 0.7055], ["O", 0.735, 0.7609, 0.7002], ["O", 0.9879, 0.9805, 0.6505]]}, "structure_after_r2scan": {"lattice_angstrom": [[9.228, 5.328, 0.0], [-9.228, 5.328, 0.0], [0.0, 0.0, 44.679]], "sites_fractional": [["Si", 0.0017, 0.5043, 0.6117], ["Si", 0.166, 0.8365, 0.6128], ["Si", 0.9962, 0.9951, 0.6124], ["Si", 0.1677, 0.3364, 0.6134], ["Si", 0.3357, 0.6684, 0.6129], ["Si", 0.3414, 0.1692, 0.6141], ["Si", 0.4999, 0.4962, 0.6132], ["Si", 0.6662, 0.8373, 0.6116], ["Si", 0.5003, 0.0023, 0.6132], ["Si", 0.6715, 0.3385, 0.6138], ["Si", 0.8329, 0.669, 0.6115], ["Si", 0.839, 0.1733, 0.6127], ["C", 0.1688, 0.6692, 0.5991], ["C", 0.3349, 0.0019, 0.5992], ["C", 0.1682, 0.1669, 0.6011], ["C", 0.3342, 0.5, 0.5993], ["C", 0.4998, 0.8358, 0.5985], ["C", 0.5041, 0.3338, 0.5989], ["C", 0.6656, 0.6685, 0.5993], ["C", 0.8347, 0.0043, 0.5989], ["C", 0.6701, 0.1703, 0.5999], ["C", 0.835, 0.5031, 0.5986], ["C", 0.9989, 0.8335, 0.5979], ["C", 0.0028, 0.3373, 0.599], ["Si", 0.1672, 0.6672, 0.557], ["Si", 0.3338, 0.0004, 0.5571], ["Si", 0.1673, 0.1666, 0.5577], ["Si", 0.3333, 0.4997, 0.5571], ["Si", 0.4994, 0.8336, 0.5567], ["Si", 0.5008, 0.333, 0.557], ["Si", 0.666, 0.6668, 0.5569], ["Si", 0.8334, 0.0009, 0.5567], ["Si", 0.667, 0.1673, 0.5573], ["Si", 0.8333, 0.5004, 0.5566], ["Si", 0.9998, 0.8332, 0.5564], ["Si", 0.0004, 0.3338, 0.5567], ["C", 0.1667, 0.5, 0.543], ["C", 0.3333, 0.8333, 0.543], ["C", 0.1667, 1.0, 0.543], ["C", 0.3333, 0.3333, 0.543], ["C", 0.5, 0.6667, 0.543], ["C", 0.5, 0.1667, 0.543], ["C", 0.6667, 0.5, 0.543], ["C", 0.8333, 0.8333, 0.543], ["C", 0.6667, 1.0, 0.543], ["C", 0.8333, 0.3333, 0.543], ["C", 0.0, 0.6667, 0.543], ["C", 0.0, 0.1667, 0.543], ["Si", 0.1667, 0.5, 0.5006], ["Si", 0.3333, 0.8333, 0.5006], ["Si", 0.1667, 1.0, 0.5006], ["Si", 0.3333, 0.3333, 0.5006], ["Si", 0.5, 0.6667, 0.5006], ["Si", 0.5, 0.1667, 0.5006], ["Si", 0.6667, 0.5, 0.5006], ["Si", 0.8333, 0.8333, 0.5006], ["Si", 0.6667, 1.0, 0.5006], ["Si", 0.8333, 0.3333, 0.5006], ["Si", 0.0, 0.6667, 0.5006], ["Si", 0.0, 0.1667, 0.5006], ["C", 0.1667, 0.6667, 0.4865], ["C", 0.3333, 0.0, 0.4865], ["C", 0.1667, 0.1667, 0.4865], ["C", 0.3333, 0.5, 0.4865], ["C", 0.5, 0.8333, 0.4865], ["C", 0.5, 0.3333, 0.4865], ["C", 0.6667, 0.6667, 0.4865], ["C", 0.8333, 0.0, 0.4865], ["C", 0.6667, 0.1667, 0.4865], ["C", 0.8333, 0.5, 0.4865], ["C", 0.0, 0.8333, 0.4865], ["C", 0.0, 0.3333, 0.4865], ["Si", 0.1667, 0.6667, 0.4443], ["Si", 0.3333, 0.0, 0.4443], ["Si", 0.1667, 0.1667, 0.4443], ["Si", 0.3333, 0.5, 0.4443], ["Si", 0.5, 0.8333, 0.4443], ["Si", 0.5, 0.3333, 0.4443], ["Si", 0.6667, 0.6667, 0.4443], ["Si", 0.8333, 0.0, 0.4443], ["Si", 0.6667, 0.1667, 0.4443], ["Si", 0.8333, 0.5, 0.4443], ["Si", 0.0, 0.8333, 0.4443], ["Si", 0.0, 0.3333, 0.4443], ["C", 1.0, 0.5, 0.4303], ["C", 0.1667, 0.8333, 0.4303], ["C", 0.0, 0.0, 0.4303], ["C", 0.1667, 0.3333, 0.4303], ["C", 0.3333, 0.6667, 0.4303], ["C", 0.3333, 0.1667, 0.4303], ["C", 0.5, 0.5, 0.4303], ["C", 0.6667, 0.8333, 0.4303], ["C", 0.5, 1.0, 0.4303], ["C", 0.6667, 0.3333, 0.4303], ["C", 0.8333, 0.6667, 0.4303], ["C", 0.8333, 0.1667, 0.4303], ["Si", 1.0, 0.5, 0.3879], ["Si", 0.1667, 0.8333, 0.3879], ["Si", 0.0, 0.0, 0.3879], ["Si", 0.1667, 0.3333, 0.3879], ["Si", 0.3333, 0.6667, 0.3879], ["Si", 0.3333, 0.1667, 0.3879], ["Si", 0.5, 0.5, 0.3879], ["Si", 0.6667, 0.8333, 0.3879], ["Si", 0.5, 1.0, 0.3879], ["Si", 0.6667, 0.3333, 0.3879], ["Si", 0.8333, 0.6667, 0.3879], ["Si", 0.8333, 0.1667, 0.3879], ["C", 0.1667, 0.6667, 0.3738], ["C", 0.3333, 0.0, 0.3738], ["C", 0.1667, 0.1667, 0.3738], ["C", 0.3333, 0.5, 0.3738], ["C", 0.5, 0.8333, 0.3738], ["C", 0.5, 0.3333, 0.3738], ["C", 0.6667, 0.6667, 0.3738], ["C", 0.8333, 0.0, 0.3738], ["C", 0.6667, 0.1667, 0.3738], ["C", 0.8333, 0.5, 0.3738], ["C", 0.0, 0.8333, 0.3738], ["C", 0.0, 0.3333, 0.3738], ["H", 0.1667, 0.6667, 0.3499], ["H", 0.3333, 0.0, 0.3499], ["H", 0.1667, 0.1667, 0.3499], ["H", 0.3333, 0.5, 0.3499], ["H", 0.5, 0.8333, 0.3499], ["H", 0.5, 0.3333, 0.3499], ["H", 0.6667, 0.6667, 0.3499], ["H", 0.8333, 0.0, 0.3499], ["H", 0.6667, 0.1667, 0.3499], ["H", 0.8333, 0.5, 0.3499], ["H", 0.0, 0.8333, 0.3499], ["H", 0.0, 0.3333, 0.3499], ["Si", 0.0033, 0.5032, 0.0001], ["Si", 0.1682, 0.8325, 0.999], ["Si", 0.9969, 0.9996, 0.001], ["Si", 0.1663, 0.3366, 0.9996], ["Si", 0.3378, 0.6726, 0.0028], ["Si", 0.3301, 0.164, 0.0016], ["Si", 0.4924, 0.4942, 0.0007], ["Si", 0.6669, 0.8371, 0.0013], ["Si", 0.4983, 0.0016, 0.003], ["Si", 0.6655, 0.334, 0.9992], ["Si", 0.8315, 0.6666, 0.9981], ["Si", 0.8329, 0.1721, 0.0], ["C", 0.1678, 0.6684, 0.0146], ["C", 0.3308, 0.9992, 0.015], ["C", 0.1651, 0.1687, 0.0139], ["C", 0.3308, 0.501, 0.0148], ["C", 0.5032, 0.8378, 0.016], ["C", 0.4989, 0.3314, 0.0143], ["C", 0.6644, 0.6663, 0.0129], ["C", 0.8325, 0.0035, 0.0143], ["C", 0.6663, 0.1694, 0.0145], ["C", 0.8333, 0.5013, 0.0128], ["C", 0.9992, 0.8323, 0.0133], ["C", 0.0008, 0.3355, 0.014], ["Si", 0.1664, 0.6668, 0.0565], ["Si", 0.3323, 0.9995, 0.0568], ["Si", 0.1663, 0.1673, 0.0563], ["Si", 0.3323, 0.4996, 0.0567], ["Si", 0.5009, 0.8342, 0.0574], ["Si", 0.5002, 0.3327, 0.0564], ["Si", 0.6665, 0.6665, 0.0559], ["Si", 0.8329, 0.0008, 0.0564], ["Si", 0.6668, 0.1675, 0.0565], ["Si", 0.8332, 0.5003, 0.0557], ["Si", 0.9998, 0.8325, 0.0558], ["Si", 0.0005, 0.3337, 0.0562], ["C", 0.1667, 0.5, 0.0703], ["C", 0.3333, 0.8333, 0.0703], ["C", 0.1667, 1.0, 0.0703], ["C", 0.3333, 0.3333, 0.0703], ["C", 0.5, 0.6667, 0.0703], ["C", 0.5, 0.1667, 0.0703], ["C", 0.6667, 0.5, 0.0703], ["C", 0.8333, 0.8333, 0.0703], ["C", 0.6667, 1.0, 0.0703], ["C", 0.8333, 0.3333, 0.0703], ["C", 0.0, 0.6667, 0.0703], ["C", 0.0, 0.1667, 0.0703], ["Si", 0.1667, 0.5, 0.1127], ["Si", 0.3333, 0.8333, 0.1127], ["Si", 0.1667, 1.0, 0.1127], ["Si", 0.3333, 0.3333, 0.1127], ["Si", 0.5, 0.6667, 0.1127], ["Si", 0.5, 0.1667, 0.1127], ["Si", 0.6667, 0.5, 0.1127], ["Si", 0.8333, 0.8333, 0.1127], ["Si", 0.6667, 1.0, 0.1127], ["Si", 0.8333, 0.3333, 0.1127], ["Si", 0.0, 0.6667, 0.1127], ["Si", 0.0, 0.1667, 0.1127], ["C", 0.1667, 0.6667, 0.1268], ["C", 0.3333, 0.0, 0.1268], ["C", 0.1667, 0.1667, 0.1268], ["C", 0.3333, 0.5, 0.1268], ["C", 0.5, 0.8333, 0.1268], ["C", 0.5, 0.3333, 0.1268], ["C", 0.6667, 0.6667, 0.1268], ["C", 0.8333, 0.0, 0.1268], ["C", 0.6667, 0.1667, 0.1268], ["C", 0.8333, 0.5, 0.1268], ["C", 0.0, 0.8333, 0.1268], ["C", 0.0, 0.3333, 0.1268], ["Si", 0.1667, 0.6667, 0.1691], ["Si", 0.3333, 0.0, 0.1691], ["Si", 0.1667, 0.1667, 0.1691], ["Si", 0.3333, 0.5, 0.1691], ["Si", 0.5, 0.8333, 0.1691], ["Si", 0.5, 0.3333, 0.1691], ["Si", 0.6667, 0.6667, 0.1691], ["Si", 0.8333, 0.0, 0.1691], ["Si", 0.6667, 0.1667, 0.1691], ["Si", 0.8333, 0.5, 0.1691], ["Si", 0.0, 0.8333, 0.1691], ["Si", 0.0, 0.3333, 0.1691], ["C", 1.0, 0.5, 0.183], ["C", 0.1667, 0.8333, 0.183], ["C", 0.0, 0.0, 0.183], ["C", 0.1667, 0.3333, 0.183], ["C", 0.3333, 0.6667, 0.183], ["C", 0.3333, 0.1667, 0.183], ["C", 0.5, 0.5, 0.183], ["C", 0.6667, 0.8333, 0.183], ["C", 0.5, 1.0, 0.183], ["C", 0.6667, 0.3333, 0.183], ["C", 0.8333, 0.6667, 0.183], ["C", 0.8333, 0.1667, 0.183], ["Si", 1.0, 0.5, 0.2254], ["Si", 0.1667, 0.8333, 0.2254], ["Si", 0.0, 0.0, 0.2254], ["Si", 0.1667, 0.3333, 0.2254], ["Si", 0.3333, 0.6667, 0.2254], ["Si", 0.3333, 0.1667, 0.2254], ["Si", 0.5, 0.5, 0.2254], ["Si", 0.6667, 0.8333, 0.2254], ["Si", 0.5, 1.0, 0.2254], ["Si", 0.6667, 0.3333, 0.2254], ["Si", 0.8333, 0.6667, 0.2254], ["Si", 0.8333, 0.1667, 0.2254], ["C", 0.1667, 0.6667, 0.2395], ["C", 0.3333, 0.0, 0.2395], ["C", 0.1667, 0.1667, 0.2395], ["C", 0.3333, 0.5, 0.2395], ["C", 0.5, 0.8333, 0.2395], ["C", 0.5, 0.3333, 0.2395], ["C", 0.6667, 0.6667, 0.2395], ["C", 0.8333, 0.0, 0.2395], ["C", 0.6667, 0.1667, 0.2395], ["C", 0.8333, 0.5, 0.2395], ["C", 0.0, 0.8333, 0.2395], ["C", 0.0, 0.3333, 0.2395], ["H", 0.1667, 0.6667, 0.2635], ["H", 0.3333, 0.0, 0.2635], ["H", 0.1667, 0.1667, 0.2635], ["H", 0.3333, 0.5, 0.2635], ["H", 0.5, 0.8333, 0.2635], ["H", 0.5, 0.3333, 0.2635], ["H", 0.6667, 0.6667, 0.2635], ["H", 0.8333, 0.0, 0.2635], ["H", 0.6667, 0.1667, 0.2635], ["H", 0.8333, 0.5, 0.2635], ["H", 0.0, 0.8333, 0.2635], ["H", 0.0, 0.3333, 0.2635], ["O", 0.5492, 0.185, 0.7333], ["O", 0.0956, 0.1071, 0.915], ["Ga", 0.1856, 0.268, 0.7446], ["Ga", 0.397, 0.1687, 0.7595], ["O", 0.2849, 0.1862, 0.7248], ["Ga", 0.2076, 0.9504, 0.8677], ["O", 0.1716, 0.3422, 0.9615], ["Sm", 0.4707, 0.9361, 0.7354], ["O", 0.87, 0.3393, 0.7557], ["O", 0.118, 0.5401, 0.8268], ["O", 0.9323, 0.2457, 0.8992], ["Sm", 0.7122, 0.6132, 0.7349], ["O", 0.8261, 0.8535, 0.8224], ["O", 0.9947, 0.4983, 0.6491], ["O", 0.3796, 0.0329, 0.8885], ["O", 0.834, 0.1864, 0.9636], ["O", 0.1536, 0.3317, 0.6506], ["O", 0.012, 0.9669, 0.7065], ["O", 0.5738, 0.549, 0.8865], ["Sm", 0.0203, 0.3559, 0.7943], ["O", 0.2363, 0.4449, 0.7627], ["O", 0.6733, 0.2976, 0.8918], ["O", 0.0153, 0.5063, 0.9636], ["O", 0.5604, 0.2887, 0.7849], ["O", 0.3816, 0.2929, 0.9114], ["Ga", 0.0158, 0.3367, 0.6759], ["O", 0.2403, 0.8057, 0.8507], ["Ga", 0.6822, 0.2264, 0.768], ["Ga", 0.2427, 0.2384, 0.9407], ["Sm", 0.0826, 0.0741, 0.8091], ["O", 0.9866, 0.9963, 0.9649], ["O", 0.0712, 0.8671, 0.7947], ["O", 0.8289, 0.6635, 0.6487], ["Ga", 0.9443, 0.4972, 0.7315], ["O", 0.8493, 0.8445, 0.7588], ["O", 0.0524, 0.4841, 0.7015], ["O", 0.6643, 0.8458, 0.9636], ["Sm", 0.166, 0.1443, 0.6776], ["Sm", 0.6245, 0.865, 0.8036], ["O", 0.6197, 0.0151, 0.9143], ["O", 0.9858, 0.1986, 0.8342], ["Sm", 0.8546, 0.0247, 0.7309], ["Sm", 0.7883, 0.21, 0.8586], ["O", 0.6661, 0.8508, 0.6484], ["Ga", 0.0724, 0.6189, 0.86], ["Ga", 0.5165, 0.8642, 0.9444], ["O", 0.4035, 0.7702, 0.7774], ["O", 0.6326, 0.4757, 0.8354], ["Ga", 0.9066, 0.8197, 0.6779], ["Sm", 0.2057, 0.7569, 0.7985], ["Ga", 0.7806, 0.4728, 0.8158], ["Sm", 0.8554, 0.0434, 0.9295], ["Sm", 0.7913, 0.7147, 0.8639], ["Sm", 0.4797, 0.2969, 0.8682], ["Sm", 0.1099, 0.8787, 0.7385], ["Sm", 0.2039, 0.7155, 0.6817], ["Ga", 0.3854, 0.6217, 0.7522], ["O", 0.034, 0.5701, 0.8997], ["Sm", 0.5124, 0.6492, 0.6798], ["O", 0.1546, 0.8376, 0.6483], ["Ga", 0.6728, 0.0159, 0.6651], ["O", 0.3575, 0.1763, 0.6506], ["O", 0.4908, 0.9964, 0.9662], ["O", 0.0185, 0.1605, 0.768], ["O", 0.3875, 0.6988, 0.7156], ["O", 0.621, 0.0089, 0.8403], ["O", 0.3199, 0.1513, 0.9647], ["O", 0.785, 0.5743, 0.7821], ["O", 0.3622, 0.6959, 0.9668], ["O", 0.1724, 0.8281, 0.9626], ["O", 0.6771, 0.0473, 0.7696], ["Ga", 0.8548, 0.5252, 0.6708], ["O", 0.5521, 0.6354, 0.7691], ["O", 0.5116, 0.0092, 0.6498], ["O", 0.2522, 0.4858, 0.8889], ["O", 0.3413, 0.6686, 0.6493], ["O", 0.7684, 0.4479, 0.7083], ["O", 0.6642, 0.3289, 0.9621], ["O", 0.9727, 0.7, 0.6977], ["O", 0.5074, 0.7165, 0.8445], ["O", 0.9193, 0.6191, 0.8399], ["O", 0.4699, 0.4725, 0.9651], ["O", 0.8001, 0.315, 0.8139], ["Sm", 0.469, 0.4398, 0.7993], ["O", 0.5057, 0.4739, 0.7116], ["Sm", 0.5262, 0.294, 0.6903], ["Sm", 0.4665, 0.8747, 0.8748], ["O", 0.4511, 0.7246, 0.9139], ["O", 0.0512, 0.2355, 0.7074], ["O", 0.8244, 0.6678, 0.9609], ["O", 0.2283, 0.1123, 0.8493], ["O", 0.6913, 0.3573, 0.6507], ["Sm", 0.8497, 0.3699, 0.929], ["Ga", 0.8745, 0.7641, 0.7929], ["Ga", 0.4202, 0.5546, 0.8675], ["O", 0.2868, 0.9141, 0.7083], ["O", 0.8472, 0.1801, 0.6512], ["O", 0.8017, 0.8241, 0.9088], ["O", 0.0692, 0.6505, 0.7553], ["O", 0.2837, 0.2288, 0.7814], ["O", 0.3448, 0.3921, 0.8426], ["Sm", 0.6138, 0.633, 0.9334], ["O", 0.4975, 0.482, 0.6491], ["Sm", 0.1366, 0.2551, 0.8752], ["O", 0.3225, 0.976, 0.769], ["Sm", 0.4906, 0.1518, 0.9313], ["Sm", 0.2082, 0.5652, 0.9313], ["Sm", 0.0183, 0.8489, 0.9325], ["O", 0.0301, 0.8319, 0.8821], ["O", 0.6701, 0.0135, 0.7045], ["O", 0.7384, 0.7739, 0.6999], ["O", 0.9802, 0.9764, 0.6491]]}, "definitions": "The barrier for holes is the channel's valence edge less the insulator's, and that for electrons is the insulator's conduction edge less the channel's. By our own rule, the glass's valence edge passes over one filled level for every 20 anions, which in oxides usually puts it 0.2 to 0.7 eV under the highest, and with nitrogen can put it further. Its conduction edge passes over up to as many empty levels that are spread over fewer than ten atoms.", "run_times": ["r²SCAN and HSE06 on the channel's crystal in our DFT code (8 atoms): 8 s on 16 vCPUs (Intel Xeon).", "melt, quench and vibrations of the glass with PET-MAD, 6 runs (105 atoms): 1,373 to 2,282 s each on 4 vCPUs (AMD EPYC).", "r²SCAN relaxation of the glass in our DFT code, 6 runs (105 atoms): 150 to 548 s each on 16 vCPUs (AMD EPYC, Intel Xeon).", "levels of the glass in our DFT code, once with HSE06 and twice with dielectric-dependent PBE0, 6 runs (105 atoms): 307 to 929 s each on 16 vCPUs (AMD EPYC, Intel Xeon).", "melt and quench of the insulator on the channel with PET-MAD, 10 runs (280 atoms): 977 to 1,417 s each on 16 vCPUs (AMD EPYC, Intel Xeon).", "r²SCAN relaxation of the stack in our DFT code, 10 runs (376 atoms): 235 to 572 s each on 16 vCPUs (AMD EPYC, Intel Xeon)."]}